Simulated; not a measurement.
{"formula": "MgTiPt4Zn2", "space_group": "P4/mmm", "property": "electric field gradients and quadrupole couplings", "method": {"name": "r²SCAN", "program": "dft", "known_error": "These runs use's own PAW data, which differ from the ground state's."}, "notes": ["The gradients are for atoms at rest. Vzz is the tensor's principal value of largest size. A coupling is the size of eQVzz/h, for the isotope's tabulated quadrupole moment Q (Stone, IAEA, INDC(NDS)-0833, 2021). A site's number counts its element's sites in the structure's order.", "Spin–orbit coupling is left out, which can move the gradients at and beside Pt. In our tests it moved some heavy elements' by next to nothing, and Bi's in Bi₂Se₃ by over half.", "We haven't compared a gradient at Pt with measurement, so the known error doesn't cover it."], "caution": "Some of these results are doubtful; see the notes after them.", "structure": {"cell": {"a": 4.547, "c": 5.739}, "sites": [["Mg", "1a", 0, 0, 0], ["Ti", "1d", 0.5, 0.5, 0.5], ["Pt", "4i", 0, 0.5, 0.2509], ["Zn", "1b", 0, 0, 0.5], ["Zn", "1c", 0.5, 0.5, 0]], "relaxed_in": "r²SCAN", "starting_structure": "a calculated one from the Open Quantum Materials Database"}, "values": {"sites": {"Mg": {"Vzz_1e21_V_per_m2": 0.38, "asymmetry": 0.0, "isotope": "25Mg", "quadrupole_coupling_size_MHz": 1.83, "highest_NQR_line_MHz": 0.55}, "Ti": {"Vzz_1e21_V_per_m2": 0.44, "asymmetry": 0.0, "isotope": "49Ti", "quadrupole_coupling_size_MHz": 2.64, "highest_NQR_line_MHz": 0.566}, "Pt": {"Vzz_1e21_V_per_m2": -14.5, "asymmetry": 0.42, "Vzz_axis": "along c (towards a neighbouring Pt)"}, "Zn1": {"Vzz_1e21_V_per_m2": 1.98, "asymmetry": 0.0, "isotope": "67Zn", "quadrupole_coupling_size_MHz": 5.83, "highest_NQR_line_MHz": 1.75}, "Zn2": {"Vzz_1e21_V_per_m2": 0.94, "asymmetry": 0.0, "isotope": "67Zn", "quadrupole_coupling_size_MHz": 2.78, "highest_NQR_line_MHz": 0.833}}}, "ground_state": {"method": "r²SCAN", "program": "dft", "energy_above_hull_meV_per_atom": 32, "magnetic_order": "none"}, "notes_on_the_results": {"notes": ["By Löwdin's projections in the DFT code, Pt's d orbitals hold 9.22 electrons, and dxy + dx²−y² − (dxz + dyz)/2 − dz² is +0.09, with z along the axis of Vzz. These counts move charge from anions to cations, so they compare only between sites with like neighbours, and to about 0.03 electron. A positive imbalance makes Vzz more positive, but uneven p orbitals, which aren't counted, often outweigh it.", "The gradient at Pt is what is left of large parts that cancel.", "At Mg, Ti, Zn1 and Zn2, a coarser mesh of k-points may change the gradient by up to a quarter, or by 0.04 × 10²¹ V/m² where it is small."]}, "run_times": {"this_property": ["r²SCAN single point with electric field gradients (8 atoms, 3,240 k-points): 71 s on 4 vCPUs (Intel Xeon).", "r²SCAN single point with electric field gradients on a coarser k-mesh as a check (8 atoms, 1,568 k-points): 48 s on 4 vCPUs (Intel Xeon).", "r²SCAN single point (8 atoms, 720 k-points): 24 s on 4 vCPUs (AMD EPYC).", "Together these used 9.5 vCPU-minutes."]}}